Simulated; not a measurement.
{"material": "amorphous Hf₃₁Zr₂₉La₂₁Nb₁₉ oxide", "nominal_atomic_percent": {"Hf": 10.37, "La": 7.02, "Nb": 6.35, "O": 66.56, "Zr": 9.7}, "how_its_cells_were_made": "The learned potential PET-MAD-S 1.6 cooled 6 melts of about 101 atoms (starting temperature 4200 to 4500 K) at 93 to 99 K/ps, with its pressure corrected to DFT's, to 45% of their starting temperature, and then to 300 K in a few ps. VASP, in r²SCAN+rVV10 without spin, then relaxed each glass's atoms and volume at 0 K. Springs kept the hot anions from pairing. So fast a quench leaves more disorder than a real glass has, and the composition may really crystallise or unmix.", "cell": "Number 4 of 6. One cell's values scatter about the glass's.", "atoms_in_the_cell": {"Hf": 10, "La": 7, "Nb": 7, "O": 66, "Zr": 9}, "structure": {"method": "A learned potential's quench, last relaxed in r²SCAN+rVV10 by our DFT code.", "cubic_cell_side_angstrom": 11.022, "positions_angstrom": {"Hf": [[6.75, 10.35, 6.45], [4.78, 4.5, 2.52], [1.89, 10.65, 9.82], [6.47, 7.14, 0.77], [4.09, 1.82, 0.27], [1.16, 0.97, 2.13], [5.27, 2.86, 7.84], [1.65, 4.83, 2.54], [5.16, 7.84, 4.32], [6.76, 11.02, 0.69]], "La": [[9.19, 10.69, 3.56], [5.13, 1.23, 3.9], [1.24, 8.48, 4.43], [3.67, 5.48, 10.47], [10.46, 4.74, 9.87], [8.47, 8.63, 9.31], [10.42, 4.75, 5.71]], "Nb": [[6.91, 5.67, 8.33], [0.67, 7.95, 10.66], [8.45, 2.31, 6.77], [3.96, 6.35, 7.07], [1.53, 2.55, 8.5], [9.9, 6.73, 2.29], [9.74, 3.48, 2.11]], "O": [[8.63, 9.36, 7.12], [5.89, 1.9, 1.31], [10.74, 5.05, 1.16], [10.03, 1.75, 2.84], [4.81, 3.49, 5.91], [4.83, 10.64, 5.94], [3.58, 3.59, 0.91], [8.17, 5.9, 5.2], [2.71, 5.11, 6.71], [5.75, 7.97, 2.39], [3.31, 5.85, 2.14], [0.91, 3.0, 1.95], [9.74, 0.97, 6.47], [5.42, 5.86, 3.97], [8.39, 6.68, 1.07], [10.95, 2.28, 9.4], [0.73, 6.67, 2.94], [6.98, 3.96, 7.22], [10.67, 7.0, 5.98], [4.91, 4.9, 8.42], [2.84, 1.3, 5.04], [1.06, 3.02, 6.73], [3.61, 7.55, 5.64], [9.76, 4.95, 3.36], [7.34, 0.46, 4.9], [3.35, 3.46, 3.48], [6.75, 1.4, 7.4], [6.33, 6.99, 9.62], [4.49, 7.85, 0.22], [8.71, 10.89, 1.14], [3.14, 0.62, 1.81], [1.24, 0.52, 8.01], [1.82, 4.21, 9.28], [3.69, 7.37, 8.61], [2.26, 9.22, 0.2], [8.4, 3.19, 5.17], [3.41, 2.06, 7.56], [9.37, 3.01, 0.18], [7.75, 4.64, 9.7], [5.85, 5.15, 0.8], [9.2, 7.9, 3.55], [10.19, 9.5, 5.3], [4.77, 10.69, 10.87], [7.58, 1.37, 10.38], [6.06, 3.38, 3.66], [9.58, 10.81, 9.06], [5.31, 2.75, 9.89], [6.3, 9.5, 8.29], [3.56, 8.96, 3.45], [8.28, 6.73, 7.7], [3.45, 10.16, 8.59], [1.32, 4.48, 4.46], [5.84, 6.27, 6.55], [10.25, 7.07, 9.73], [5.74, 10.53, 2.37], [2.57, 1.55, 10.02], [1.53, 9.8, 6.3], [6.84, 9.09, 11.0], [7.89, 3.68, 1.96], [6.77, 8.67, 5.23], [0.6, 10.5, 3.22], [10.62, 8.21, 1.13], [0.49, 0.37, 0.35], [9.48, 3.54, 7.67], [0.59, 9.22, 9.12], [1.57, 6.39, 10.82]], "Zr": [[2.98, 0.07, 6.68], [2.75, 3.33, 5.46], [7.15, 3.25, 0.12], [10.65, 10.34, 7.16], [6.63, 4.6, 5.16], [4.11, 9.4, 1.61], [9.66, 0.99, 10.58], [8.86, 7.75, 5.71], [4.85, 8.98, 9.49]]}}, "density": {"method": "The volume that VASP's r²SCAN+rVV10 gave after the learned potential's quench.", "known_error": "It was 4% from the measured density (root mean square) in 45 oxide glasses and dense films.", "g_per_cm3": 6.55}, "thermal_conductivity": {"method": "Calculated by the harmonic theory of Allen and Feldman, in r²SCAN+rVV10 without spin, by our plane-wave PAW DFT code. That relaxed the cell's atoms again at its volume, to 0.003 eV/Å, and found its force constants by perturbation theory, at 500 eV and Γ. They were interpolated to 4×4×4 wavevectors, with the long-ranged forces of the Born charges. A mode's diffusivity sums its couplings to the others by the heat flux, and we gave that sum's delta function a Gaussian's standard deviation of 1.1 meV, which is four spacings of the lower half of the modes. The modes have Bose–Einstein statistics, and the structure is frozen at every temperature. Anharmonicity, the long free paths of sound waves, any electrons' heat and a film's interfaces are left out.", "known_error": "It usually reads low, and it failed its check on films. For about 55 bulk oxide glasses at room temperature, it gave a median 0.8 of the measured value, and 0.65 to 1.1 for eight in ten. About a quarter of those were measured as diffusivities, which we multiplied by our own heat capacities. For 19 oxide and nitride films the median was 0.8 too, but that range was 0.5 to 1.6, and it predicted the changes between one laboratory's films no better than assuming none. In–Zn and In–Ga–Zn oxides read 0.45 to 0.75, and no oxide of Hf or Zr could be checked. Other temperatures are nearly unchecked, and the cold values can be much lower still, as Si₃N₄'s was at 100 K.", "cautions": ["Some of these results are doubtful; see the notes after them."], "at_300_k_w_per_m_k": 0.805, "along_x_y_and_z_at_300_k_w_per_m_k": [0.806, 0.819, 0.79], "by_temperature_w_per_m_k": {"100 K": 0.401, "150 K": 0.552, "200 K": 0.664, "250 K": 0.746, "300 K": 0.805, "400 K": 0.879, "500 K": 0.921, "600 K": 0.946}, "notes_on_the_results": {"cautions": ["In this cell, some interpolated modes away from Γ are imaginary, and are left out."]}}, "dielectric_response": {"method": "Perturbation theory in r²SCAN+rVV10 by our DFT code, on a shifted 2×2×2 mesh, with the ions' part from the harmonic modes at Γ. One soft mode can dominate that part in a cell.", "known_error": "These weren't themselves checked against measurements. In 356 oxide cells both constants were a median 2% above those of a method in VASP, whose static constant erred by about 25% against measured oxides. That one was 1.6 to 1.8 times too high for five of nine films with much La or Zr, and only 0.4 to 0.6 of the four highest measured constants, those of Nb₂O₅, SrTa₂O₆, LaLuO₃ and a bismuth borate.", "electronic_dielectric_constant": 4.44, "static_dielectric_constant": 22.1, "mean_born_charges_e": {"Hf": 5.01, "La": 4.4, "Nb": 5.5, "O": -2.52, "Zr": 5.21}}, "run_times": ["r²SCAN+rVV10 relaxation, perturbation theory with a field and Allen–Feldman sums in our DFT code (99 atoms): 656 s on 16 vCPUs (AMD EPYC)."]}